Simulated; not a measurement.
{"material": "amorphous SiO₂/largely crystalline HfO₂ with an oxide layer of 75% Ta and 25% Y", "family": "dipole layers between amorphous silica and largely crystalline hafnia", "design": {"dopant": "Ta", "codopant": "Y", "share": 25}, "added_cations_1e14_per_cm2": {"Ta": 5.44, "Y": 1.81}, "method": "Learned potentials made this structure. NEP89 quenched the two films, and PET-MAD relaxed them, and then, with every mass set to 25 u, melted the middle of the stack at 5000 K, held it at 3200 K for 4.5 ps, cooled it to 1400 K in 9 ps and then to 100 K, and relaxed it. r²SCAN at 500 eV (PAW, Γ point, dipole correction) then relaxed it for up to 12 steps, towards 0.12 eV/Å. Atoms tagged 0 stayed where the potentials put them, and those tagged 2 moved as one body. The undoped stacks' and crystalline oxides' values were calculated beforehand in the DFT code, with the same PAW files. A threshold shift is the vacuum step of a blank, which is the same stack with a layer of HfO₂, less this stack's.", "check_against_measurements": "This method missed its check: for six elements, differences between mean shifts were 0.32 V off, where 0.25 was allowed and predicting no change gives 0.44. That supports a large change's direction, and not its size. The other quantities are unchecked. Measured with Y alone, in other stacks: −0.14 V for 0.1 nm of its oxide, and −0.22 V for 0.7 nm (Zheng et al., IEEE Transactions on Electron Devices, 2022).", "limits": "There is no silicon channel, gate metal or fixed charge, and the layer was put at the interface by hand. The potentials have no explicit long-range electrostatics. PET-MAD's energies favour large dipoles more than r²SCAN's do, so it probably exaggerates differences between layers. The slab's free faces can set its gap. The melt's height is fixed by an assumed volume for each oxide, which the added thickness mostly repeats.", "note": "This is one small glass. Its step scatters from glass to glass by 0.6 to 1.2 V, depending on the layer, so only the mean of many is a prediction. A state's shares are as the DFT code divides it among the atoms, and another division would give other shares.", "zero_of_the_shifts": "The blank only adds HfO₂ to HfO₂, which should shift nothing, yet its vacuum step lies 0.26 ± 0.05 V from that of the stack with no layer, for an unknown cause. So the zero of these shifts is unsure by about that much, and those from the blank were mostly more negative than the measured ones. This layer's mean shift is negative from the blank and positive from the stack with no layer, so the calculation doesn't show which way it moves a threshold.", "threshold_shift_of_all_cells_V": {"mean": -0.207, "standard_error": 0.069, "cells": 126, "mean_from_the_stack_with_no_layer": 0.056}, "r2SCAN": {"vacuum_step_hafnia_less_silica_eV": -2.347, "slab_gap_eV": 4.069, "highest_filled_state_shares": {"O": 0.95, "Si": 0.03, "Hf": 0.0, "Ta": 0.01, "Y": 0.01}, "lowest_empty_state_shares": {"O": 0.39, "Si": 0.0, "Hf": 0.61, "Ta": 0.0, "Y": 0.0}, "threshold_shift_V": 0.489, "largest_force_left_eV_per_angstrom": 0.1, "dopants": {"Ta": {"effective_coordination_number": 4.81, "oxygen_bond_angstrom": 1.925, "share_of_its_oxygens_on_Si": 0.33, "share_of_its_oxygens_on_Hf": 0.48}, "Y": {"effective_coordination_number": 4.65, "oxygen_bond_angstrom": 2.215, "share_of_its_oxygens_on_Si": 0.64, "share_of_its_oxygens_on_Hf": 0.36}}, "Si_O_Si_bridges": 40, "oxygens_on_one_Si": 16, "O_O_bonds": 0}, "structure_from_the_learned_potentials": {"cell_angstrom": [10.5, 10.5, 30.0], "elements": "O O Si O Si O O O O O Si Si O O O O O O O Si O O Si O O O O O Si O O O O Si O Si O Si O O Si O O O Si O O O Si O Si Si Si Si Si O O O O O O O O O Si Si Si Si O Si O Si Hf O O O Hf Hf O O O O O O Hf Hf O O O O O O O O O O O O O O O Hf Hf O O Hf Hf O O Hf Hf O O O Hf O O Hf Hf Hf O Hf O O O O O Hf O O Hf Hf O Hf O O O O Hf Hf O O Hf Hf O O O O Ta O O O O O Ta O O Ta O O O Y Ta Ta Ta O O O O Y", "tags": "00010011011110000011101100110101000001010110010010111111110011111000000011221221212122212111122122222211211112222122112211212112221121111212111211111111111111111111111111", "positions_angstrom": [[3.497, 2.172, 6.472], [4.709, 10.22, 8.798], [0.591, 2.062, 8.833], [7.292, 2.444, 9.327], [2.102, 1.363, 6.482], [1.678, 7.81, 5.374], [0.651, 1.916, 10.445], [6.335, 5.104, 18.934], [9.574, 1.588, 8.49], [3.914, 4.991, 15.265], [7.104, 3.936, 9.817], [9.055, 5.261, 11.599], [6.133, 3.773, 11.151], [1.025, 2.388, 5.816], [9.637, 4.157, 6.564], [4.038, 8.484, 6.026], [7.383, 0.137, 8.441], [5.687, 0.768, 6.632], [4.607, 6.217, 10.852], [5.927, 2.454, 12.184], [9.834, 6.402, 10.741], [10.448, 8.305, 9.107], [4.537, 1.078, 9.782], [8.553, 4.304, 10.375], [1.365, 6.654, 7.754], [8.922, 6.267, 8.185], [8.091, 8.246, 10.122], [2.277, 7.584, 10.008], [2.509, 8.99, 6.132], [9.626, 8.945, 12.205], [2.26, 10.498, 5.606], [5.373, 1.249, 11.186], [4.19, 7.248, 8.402], [8.236, 1.189, 9.309], [9.948, 6.637, 5.839], [6.011, 10.142, 7.773], [7.526, 5.428, 6.145], [3.915, 7.386, 10.04], [5.747, 3.474, 6.546], [7.17, 9.585, 12.449], [4.978, 2.168, 7.086], [7.776, 5.769, 12.406], [6.118, 6.367, 14.783], [4.911, 2.234, 8.729], [9.001, 5.64, 6.693], [0.711, 9.393, 16.048], [5.216, 6.1, 6.506], [1.629, 1.094, 8.03], [1.937, 1.681, 11.399], [0.963, 3.523, 8.193], [2.883, 6.108, 14.582], [9.266, 7.262, 9.488], [8.391, 9.374, 11.31], [0.968, 3.943, 13.261], [5.377, 5.484, 15.914], [1.829, 5.247, 13.727], [1.713, 8.228, 13.19], [1.945, 2.975, 12.374], [6.573, 4.87, 8.599], [2.074, 9.091, 7.684], [0.631, 1.81, 16.977], [8.569, 0.372, 10.661], [2.101, 0.321, 12.285], [3.071, 1.468, 10.281], [1.312, 3.018, 16.022], [6.244, 4.941, 6.992], [4.938, 7.596, 7.034], [1.471, 7.997, 8.68], [6.199, 8.6, 7.306], [1.042, 6.544, 6.155], [1.518, 5.007, 5.871], [0.704, 3.779, 6.591], [10.044, 4.048, 20.503], [3.309, 4.897, 18.848], [6.327, 6.575, 22.811], [9.827, 4.052, 22.621], [6.176, 3.961, 20.582], [8.077, 5.46, 23.103], [8.072, 9.339, 24.557], [8.072, 10.251, 20.855], [6.327, 4.051, 22.619], [8.068, 4.949, 20.894], [2.826, 6.574, 22.813], [4.439, 10.453, 20.818], [4.576, 5.461, 23.103], [1.075, 0.212, 23.089], [8.08, 6.9, 24.623], [6.184, 10.358, 18.955], [9.826, 1.332, 22.803], [4.548, 2.74, 20.765], [1.072, 7.969, 20.709], [6.72, 9.194, 15.134], [4.629, 5.281, 20.984], [4.574, 9.34, 24.561], [4.576, 6.899, 24.626], [1.136, 5.169, 20.975], [6.324, 9.303, 22.608], [4.575, 4.086, 24.572], [9.827, 6.577, 22.801], [4.574, 1.644, 24.618], [9.827, 9.306, 22.606], [6.327, 8.05, 24.194], [5.052, 8.224, 15.196], [4.439, 7.905, 20.682], [2.826, 9.301, 22.607], [9.976, 9.049, 20.506], [8.016, 0.94, 19.057], [0.948, 4.419, 16.76], [9.524, 2.248, 19.526], [1.075, 5.46, 23.102], [9.827, 8.048, 24.188], [1.077, 4.086, 24.574], [1.076, 1.644, 24.62], [0.615, 7.364, 17.782], [2.826, 8.049, 24.194], [2.825, 1.327, 22.802], [8.113, 0.979, 17.103], [4.748, 1.386, 19.249], [9.826, 2.793, 24.201], [6.326, 2.793, 24.2], [0.532, 3.07, 14.583], [0.986, 1.275, 19.278], [8.075, 4.086, 24.576], [1.106, 2.737, 20.671], [2.824, 4.05, 22.618], [3.031, 7.706, 18.678], [2.088, 9.987, 18.582], [4.574, 0.211, 23.087], [1.071, 6.899, 24.623], [6.326, 1.327, 22.805], [4.549, 6.423, 19.111], [2.821, 3.862, 20.43], [8.076, 1.644, 24.622], [2.705, 8.963, 20.39], [9.876, 10.247, 18.668], [8.772, 7.534, 20.202], [1.057, 0.044, 20.911], [1.075, 9.339, 24.56], [9.851, 0.326, 16.544], [8.076, 0.214, 23.088], [4.871, 1.867, 17.292], [9.045, 0.017, 14.666], [6.101, 9.1, 20.496], [2.826, 2.793, 24.197], [5.987, 4.007, 16.15], [3.938, 7.013, 13.691], [4.334, 9.594, 13.829], [2.844, 2.584, 15.676], [2.178, 8.557, 17.147], [2.312, 7.055, 15.762], [6.649, 2.338, 19.508], [8.385, 6.596, 17.332], [7.234, 1.781, 12.875], [5.081, 3.238, 13.347], [10.264, 5.981, 16.975], [5.047, 6.635, 17.006], [3.806, 9.149, 16.461], [4.792, 2.575, 15.61], [9.596, 5.07, 18.796], [4.148, 8.74, 11.026], [6.448, 7.563, 19.244], [5.643, 5.558, 12.633], [3.094, 9.208, 12.542], [7.245, 0.161, 14.01], [7.929, 6.248, 19.098], [2.817, 2.072, 19.062], [5.795, 1.175, 14.908], [10.163, 4.448, 12.481], [10.005, 6.524, 15.247], [10.306, 8.371, 14.098]]}, "structure_after_r2SCAN": {"cell_angstrom": [10.5, 10.5, 30.0], "elements": "O O Si O Si O O O O O Si Si O O O O O O O Si O O Si O O O O O Si O O O O Si O Si O Si O O Si O O O Si O O O Si O Si Si Si Si Si O O O O O O O O O Si Si Si Si O Si O Si Hf O O O Hf Hf O O O O O O Hf Hf O O O O O O O O O O O O O O O Hf Hf O O Hf Hf O O Hf Hf O O O Hf O O Hf Hf Hf O Hf O O O O O Hf O O Hf Hf O Hf O O O O Hf Hf O O Hf Hf O O O O Ta O O O O O Ta O O Ta O O O Y Ta Ta Ta O O O O Y", "tags": "00010011011110000011101100110101000001010110010010111111110011111000000011221221212122212111122122222211211112222122112211212112221121111212111211111111111111111111111111", "positions_angstrom": [[3.497, 2.172, 6.472], [4.709, 10.22, 8.798], [0.591, 2.062, 8.833], [7.289, 2.439, 9.296], [2.102, 1.363, 6.482], [1.678, 7.81, 5.374], [0.66, 1.881, 10.438], [6.34, 5.105, 18.662], [9.574, 1.588, 8.49], [4.064, 5.025, 15.076], [7.158, 3.934, 9.773], [9.127, 5.223, 11.519], [6.193, 3.791, 11.1], [1.025, 2.388, 5.816], [9.637, 4.157, 6.564], [4.038, 8.484, 6.026], [7.383, 0.137, 8.441], [5.687, 0.768, 6.632], [4.592, 6.169, 10.803], [5.986, 2.472, 12.107], [9.866, 6.4, 10.694], [10.448, 8.305, 9.107], [4.552, 1.067, 9.766], [8.625, 4.266, 10.3], [1.365, 6.654, 7.754], [8.922, 6.267, 8.185], [8.056, 8.225, 10.073], [2.283, 7.605, 10.016], [2.509, 8.99, 6.132], [9.617, 8.897, 12.091], [2.26, 10.498, 5.606], [5.405, 1.268, 11.155], [4.19, 7.248, 8.402], [8.236, 1.189, 9.309], [9.948, 6.637, 5.839], [6.011, 10.142, 7.773], [7.526, 5.428, 6.145], [3.917, 7.362, 10.016], [5.747, 3.474, 6.546], [7.152, 9.594, 12.381], [4.978, 2.168, 7.086], [7.855, 5.721, 12.341], [6.22, 6.481, 14.606], [4.911, 2.234, 8.729], [9.001, 5.64, 6.693], [0.733, 9.372, 15.837], [5.216, 6.1, 6.506], [1.629, 1.094, 8.03], [1.943, 1.592, 11.373], [0.963, 3.523, 8.193], [2.969, 6.113, 14.417], [9.265, 7.266, 9.463], [8.368, 9.361, 11.245], [1.053, 3.907, 13.144], [5.524, 5.553, 15.725], [1.944, 5.191, 13.597], [1.723, 8.11, 13.089], [2.034, 2.905, 12.313], [6.573, 4.87, 8.599], [2.074, 9.091, 7.684], [0.714, 1.794, 16.787], [8.574, 0.369, 10.65], [2.046, 0.218, 12.246], [3.078, 1.354, 10.275], [1.388, 3.022, 15.869], [6.244, 4.941, 6.992], [4.938, 7.596, 7.034], [1.471, 7.997, 8.68], [6.199, 8.6, 7.306], [1.042, 6.544, 6.155], [1.518, 5.007, 5.871], [0.704, 3.779, 6.591], [10.042, 4.033, 20.239], [3.333, 4.908, 18.572], [6.326, 6.582, 22.532], [9.826, 4.059, 22.342], [6.186, 3.974, 20.307], [8.076, 5.466, 22.824], [8.072, 9.345, 24.278], [8.069, 10.244, 20.572], [6.326, 4.057, 22.34], [8.07, 4.969, 20.627], [2.826, 6.581, 22.534], [4.454, 10.468, 20.56], [4.576, 5.467, 22.824], [1.074, 0.219, 22.81], [8.079, 6.906, 24.344], [6.186, 10.371, 18.658], [9.825, 1.338, 22.524], [4.554, 2.768, 20.487], [1.077, 7.983, 20.468], [6.753, 9.279, 15.075], [4.634, 5.297, 20.718], [4.573, 9.346, 24.282], [4.576, 6.906, 24.347], [1.124, 5.17, 20.689], [6.323, 9.31, 22.328], [4.574, 4.093, 24.293], [9.826, 6.584, 22.522], [4.574, 1.651, 24.339], [9.826, 9.312, 22.326], [6.327, 8.056, 23.915], [5.101, 8.289, 15.065], [4.458, 7.927, 20.434], [2.826, 9.307, 22.328], [9.983, 9.05, 20.233], [8.026, 0.944, 18.768], [1.023, 4.407, 16.621], [9.535, 2.238, 19.266], [1.075, 5.467, 22.823], [9.826, 8.054, 23.909], [1.076, 4.093, 24.295], [1.075, 1.65, 24.341], [0.616, 7.351, 17.561], [2.826, 8.056, 23.915], [2.825, 1.333, 22.523], [8.17, 1.036, 16.821], [4.762, 1.414, 18.988], [9.826, 2.8, 23.922], [6.325, 2.799, 23.92], [0.563, 3.054, 14.458], [1.004, 1.283, 19.022], [8.074, 4.092, 24.296], [1.113, 2.742, 20.411], [2.824, 4.057, 22.339], [3.013, 7.686, 18.468], [2.097, 9.987, 18.357], [4.574, 0.217, 22.808], [1.071, 6.905, 24.344], [6.325, 1.334, 22.526], [4.555, 6.441, 18.881], [2.822, 3.873, 20.145], [8.075, 1.65, 24.343], [2.711, 8.972, 20.152], [9.878, 10.238, 18.398], [8.81, 7.524, 19.931], [1.055, 0.053, 20.654], [1.074, 9.345, 24.281], [9.911, 0.344, 16.308], [8.075, 0.22, 22.809], [4.954, 2.065, 17.117], [9.11, 0.022, 14.456], [6.112, 9.132, 20.217], [2.825, 2.799, 23.918], [6.16, 4.086, 15.908], [3.992, 7.054, 13.53], [4.315, 9.617, 13.723], [2.916, 2.642, 15.492], [2.192, 8.547, 16.94], [2.388, 7.031, 15.61], [6.694, 2.323, 19.322], [8.41, 6.61, 17.083], [7.311, 1.829, 12.784], [5.13, 3.269, 13.254], [10.292, 5.942, 16.774], [5.112, 6.681, 16.811], [3.834, 9.173, 16.327], [4.864, 2.708, 15.39], [9.573, 5.028, 18.525], [4.22, 8.71, 10.97], [6.468, 7.568, 19.02], [5.712, 5.575, 12.525], [3.096, 9.117, 12.452], [7.283, 0.206, 13.912], [7.934, 6.251, 18.839], [2.826, 2.082, 18.81], [5.798, 1.224, 14.759], [10.263, 4.411, 12.352], [10.078, 6.41, 15.023], [10.308, 8.303, 13.942]]}, "run_times": ["melt and quench of 2 cells with the learned potential PET-MAD, 64 runs (170 atoms): 2,291 to 6,774 s each on 4 vCPUs (AMD EPYC, Intel Xeon).", "r²SCAN relaxation, 128 runs (170 atoms): 118 to 1,296 s each on 16 vCPUs (AMD EPYC, Intel Xeon).", "HSE06 single point, 4 runs (170 atoms): 442 to 1,157 s each on 16 vCPUs (AMD EPYC)."]}